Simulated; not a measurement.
{"formula": "GaAl3O6", "space_group": "P-1", "property": "dielectric response", "method": {"name": "r²SCAN perturbation theory, at 0 K", "program": "dft", "known_error": "In our tests against measurements, in r²SCAN, electronic permittivities of main-group and closed-shell compounds were typically 4% too high (65 crystals), and static ones under 20 were 4% off (85, mostly measured at room temperature)."}, "notes": ["The indices and the reflectance, at normal incidence, hold well below the gap and above the vibrations, and the polarisability is by Clausius and Mossotti's relation. A single permittivity is a mean over directions, and the single index and the reflectance follow from the mean electronic permittivity. The principal indices are listed lowest first, and the birefringence is their spread.", "Tensors have x along a and y in the plane of a and b, and a Born tensor is that of the atom at its site's listed position, with a row for each direction of the field. An element's sites are numbered in the structure's order.", "The listed frequencies are harmonic, at Γ and transverse, with each degenerate set given once. Stability away from Γ wasn't calculated.", "The remaining notes are on the crystal's structure and ground state.", "The gap in r²SCAN is typically 20 to 30% too narrow, by our tests."], "values": {"static_permittivity": 8.9, "electronic_permittivity": 3.15, "ionic_permittivity": 5.75, "refractive_index": 1.78, "principal_refractive_indices": [1.764, 1.778, 1.784], "birefringence": 0.02, "reflectance_below_the_gap": 0.078, "electronic_polarisability_Å3_per_formula_unit": 9.57, "static_permittivity_tensor": [[9.58, 0.03, 0.2], [0.03, 8.89, -0.01], [0.2, -0.01, 8.25]], "electronic_permittivity_tensor": [[3.18, 0, 0], [0, 3.16, 0], [0, 0, 3.11]], "born_charges_e": [{"site": "Ga", "mean": 2.81, "tensor": [[2.96, 0.01, 0.06], [0, 2.78, -0.01], [0.09, -0.01, 2.68]]}, {"site": "Al1", "mean": 2.76, "tensor": [[2.84, -0.01, 0.06], [0, 2.85, 0.01], [0.09, 0.02, 2.57]]}, {"site": "Al2", "mean": 3.05, "tensor": [[2.9, 0.02, -0.05], [0.01, 3.12, 0.09], [-0.16, -0.13, 3.12]]}, {"site": "Al3", "mean": 3.03, "tensor": [[2.91, -0.02, -0.11], [-0.01, 3.12, -0.09], [-0.14, 0.14, 3.05]]}, {"site": "O1", "mean": -1.9, "tensor": [[-2.16, 0, 0.18], [0, -1.97, 0], [0.17, -0.01, -1.59]]}, {"site": "O2", "mean": -1.94, "tensor": [[-2.25, 0, 0.18], [0, -1.96, 0], [0.23, 0.01, -1.61]]}, {"site": "O3", "mean": -1.88, "tensor": [[-1.42, -0.01, -0.02], [-0.01, -2.09, 0.05], [-0.02, 0.03, -2.13]]}, {"site": "O4", "mean": -1.88, "tensor": [[-1.42, 0.01, -0.01], [0.01, -2.09, -0.05], [-0.02, -0.03, -2.13]]}, {"site": "O5", "mean": -1.99, "tensor": [[-2.13, -0.01, -0.13], [0.01, -1.88, -0.01], [-0.09, -0.04, -1.96]]}, {"site": "O6", "mean": -2.04, "tensor": [[-2.25, 0, -0.17], [-0.01, -1.87, 0.01], [-0.14, 0.03, -2.01]]}], "infrared_active_frequencies_cm-1": [189, 221, 231, 254, 283, 304, 331, 344, 348, 379, 401, 436, 470, 497, 507, 516, 547, 554, 589, 623, 682, 696, 733, 766, 769, 787, 818], "permittivity_that_each_adds": [0.06, 0.08, 0.45, 0.03, 0.44, 0.27, 0.4, 0.68, 0.03, 0.13, 0.02, 0.0, 0.08, 0.1, 0.82, 0.87, 0.05, 0.09, 0.03, 0.63, 0.06, 0.06, 0.08, 0.01, 0.14, 0.05, 0.07], "other_optical_frequencies_cm-1": [145, 160, 188, 234, 237, 252, 281, 300, 332, 343, 380, 400, 426, 435, 456, 483, 523, 529, 556, 574, 585, 624, 662, 673, 694, 726, 765, 772, 777, 821], "highest_polar_longitudinal_frequency_cm-1": 911}, "structure": {"cell": {"a": 5.67, "b": 5.864, "c": 6.13, "alpha": 76.17, "beta": 76.28, "gamma": 89.99}, "sites": [["Ga", "2i", 0.2041, 0.2051, 0.181], ["Al", "2i", 0.2035, 0.7043, 0.1822], ["Al", "2i", 0.3173, 0.0799, 0.6822], ["Al", "2i", 0.3179, 0.579, 0.6813], ["O", "2i", 0.1093, 0.3299, 0.6803], ["O", "2i", 0.1165, 0.8329, 0.6678], ["O", "2i", 0.2577, 0.5078, 0.003], ["O", "2i", 0.2586, 0.9907, 0.0034], ["O", "2i", 0.433, 0.6613, 0.3453], ["O", "2i", 0.4389, 0.1643, 0.3518]], "relaxed_in": "r²SCAN", "starting_structure": "an ordered model of a disordered alloy, made by putting other elements into a structure from the Materials Project or the Crystallography Open Database and relaxing it with the learned potential PET-OMat"}, "ground_state": {"method": "r²SCAN", "program": "dft", "energy_above_hull_meV_per_atom": 12, "magnetic_order": "none"}, "notes_on_the_results": {"notes": ["Of the 5.75 that the ions add to the mean permittivity, 0.87 comes from the vibration at 516 cm⁻¹ (kinetic energy 58% O and 40% Al), 0.82 from that at 507 cm⁻¹ (65% O and 34% Al) and 0.68 from that at 344 cm⁻¹ (83% O and 16% Al). The lowest vibration that adds 0.1 or more is at 231 cm⁻¹ (42% O, 37% Ga and 21% Al), and adds 0.45. The polar vibrations' mean frequency, weighted by what each adds and taken over inverse squares, is 377 cm⁻¹.", "The lowest optical vibration's kinetic energy is 66% Ga, 18% O and 16% Al, and the highest one's 87% O and 12% Al.", "The structure's symmetry forbids piezoelectricity."]}, "run_times": {"this_property": ["r²SCAN DFPT Γ-point phonons, permittivity and Born charges with their ground state (20 atoms, 48 k-points, 48-point k-mesh for the density and further k-points of its own for the field's response): 4 s on one H100 GPU."]}}